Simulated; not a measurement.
{"formula": "Sc4Sb3", "space_group": "I-43d", "property": "plasma frequency and Fermi velocity", "method": {"name": "r²SCAN", "program": "The DFT code and BoltzTraP2 26.3.1", "known_error": "In our tests on 28 metals, its plasma frequencies missed the measured ones by 13% in the median and were mostly too high, most of all in the magnets Fe and FeSn, at 1.7 and 2.6 times the measured."}, "notes": ["BoltzTraP2 interpolated the bands from 165 irreducible k-points. The sums over the Fermi surface are at 300 K, without spin–orbit coupling. The plasma frequency is Drude's, unscreened. All electrons are taken to have one mean free path λ, which isn't calculated. Correlations that make electrons heavier are left out.", "These are the figures of the magnetic order that is given, and can change much with that order.", "The remaining notes are on the crystal's structure and ground state.", "r²SCAN can give a metal moments that are too large, or that the real one lacks, and can choose the wrong order."], "structure": {"cell": {"a": 8.716}, "sites": [["Sc", "16c", 0.0773, 0.0773, 0.0773], ["Sb", "12a", 0.375, 0, 0.25]], "relaxed_in": "r²SCAN", "starting_structure": "a calculated one, made by putting other elements into a structure from the Materials Project or the Crystallography Open Database and relaxing it with the learned potential PET-OMat"}, "values": {"plasma_frequency_eV": 1.0, "rms_fermi_velocity_1e5_m_per_s": 1.8, "resistivity_times_mean_free_path_1e-16_ohm_m2": 96.5, "spin_polarisation_of_current_percent": 77}, "ground_state": {"method": "r²SCAN", "program": "dft", "energy_above_hull_meV_per_atom": 16, "magnetic_order": "ferromagnetic"}, "notes_on_the_results": {"notes": ["The mean plasma frequency is 0.94 eV for the majority spin and 0.34 eV for the minority spin, which add in squares. In these sums the two spins have 0.19 and 0.09 states per eV and atom, with root-mean-square velocities of 2.06 and 1.09 × 10⁵ m/s. With one relaxation time, the current's spin polarisation is 77%, in favour of the majority spin."]}, "run_times": {"this_property": ["r²SCAN single point with band energies, 7 runs (14 atoms, 256 k-points, spin-polarised): from 29 s (bands at 16 k-points) to 1.8 min (bands at 320 k-points) on 16 vCPUs, summing to 7.5 min.", "BoltzTraP2, band interpolation and Boltzmann transport, 4 runs (14 atoms, 16 bands): from 5 s (16 irreducible k-points) to 10 s (165 irreducible k-points) on 4 vCPUs (AMD EPYC), summing to 27 s.", "Together these used 2.0 vCPU-hours."]}}